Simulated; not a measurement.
{"formula": "Hf4Zr5", "space_group": "I4/mmm", "property": "plasma frequency and Fermi velocity", "method": {"name": "r²SCAN", "program": "The DFT code and BoltzTraP2 26.3.1", "known_error": "In our tests on 28 metals, its plasma frequencies missed the measured ones by 13% in the median and were mostly too high, most of all in the magnets Fe and FeSn, at 1.7 and 2.6 times the measured."}, "notes": ["BoltzTraP2 interpolated the bands from 4305 irreducible k-points. The sums over the Fermi surface are at 300 K, without spin–orbit coupling. The plasma frequency is Drude's, unscreened. All electrons are taken to have one mean free path λ, which isn't calculated. Correlations that make electrons heavier are left out."], "structure": {"cell": {"a": 9.587, "c": 4.5}, "sites": [["Hf", "8h", 0.3331, 0.3331, 0], ["Zr", "2a", 0, 0, 0], ["Zr", "8i", 0.3297, 0, 0]], "relaxed_in": "r²SCAN", "starting_structure": "a calculated one from the Alexandria database"}, "values": {"plasma_frequency_eV": 4.98, "rms_fermi_velocity_1e5_m_per_s": 3.99, "resistivity_times_mean_free_path_1e-16_ohm_m2": 8.58, "lowest_plasma_frequency_eV": 4.95, "highest_plasma_frequency_eV": 5.04, "resistivity_times_mean_free_path_along_best_axis_1e-16_ohm_m2": 8.2, "resistivity_times_mean_free_path_along_worst_axis_1e-16_ohm_m2": 8.78}, "ground_state": {"method": "r²SCAN", "program": "dft", "energy_above_hull_meV_per_atom": 103, "magnetic_order": "none"}, "notes_on_the_results": {"notes": ["The plasma frequency is 4.95 eV in the ab plane and 5.04 along c, with a root mean square of 4.98. On their own k-mesh, these sums have 1.37 states per eV and atom at the Fermi level.", "The resistivity times λ is 8.78 × 10⁻¹⁶ Ω m² in the ab plane and 8.20 along c, with a harmonic mean of 8.58."]}, "run_times": {"this_property": ["r²SCAN single point with band energies (9 atoms, 192 k-points, bands at 48 k-points): 22 s on 4 vCPUs (Intel Xeon).", "r²SCAN single point with band energies, 12 runs (9 atoms, 192 k-points): from 15 s (bands at 110 k-points) to 65 s (bands at 1,435 k-points) on 16 vCPUs, summing to 7.2 min.", "BoltzTraP2, band interpolation and Boltzmann transport, 5 runs (9 atoms, 12 bands): from 4 s (48 irreducible k-points) to 20 s (1,595 irreducible k-points) on 4 vCPUs (AMD EPYC), summing to 39 s.", "BoltzTraP2, band interpolation and Boltzmann transport (9 atoms, 12 bands, 4,305 irreducible k-points): 84 s on 32 vCPUs (Intel Xeon).", "Together these used 2.7 vCPU-hours."]}}